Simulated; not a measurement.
{"formula": "YPd2Ge", "space_group": "Pnma", "property": "plasma frequency and Fermi velocity", "method": {"name": "r²SCAN", "program": "The DFT code and BoltzTraP2 26.3.1", "known_error": "In our tests on 28 metals, its plasma frequencies missed the measured ones by 13% in the median and were mostly too high, most of all in the magnets Fe and FeSn, at 1.7 and 2.6 times the measured."}, "notes": ["BoltzTraP2 interpolated the bands from 833 irreducible k-points. The sums over the Fermi surface are at 300 K, without spin–orbit coupling. The plasma frequency is Drude's, unscreened. All electrons are taken to have one mean free path λ, which isn't calculated. Correlations that make electrons heavier are left out."], "values": {"plasma_frequency_eV": 2.34, "rms_fermi_velocity_1e5_m_per_s": 3.41, "resistivity_times_mean_free_path_1e-16_ohm_m2": 32.9, "lowest_plasma_frequency_eV": 1.91, "highest_plasma_frequency_eV": 2.8, "resistivity_times_mean_free_path_along_best_axis_1e-16_ohm_m2": 23.7, "resistivity_times_mean_free_path_along_worst_axis_1e-16_ohm_m2": 48.7}, "structure": {"cell": {"a": 7.395, "b": 7.067, "c": 5.577}, "sites": [["Y", "4c", 0.0295, 0.25, 0.1457], ["Pd", "8d", 0.1808, 0.0519, 0.5881], ["Ge", "4c", 0.3791, 0.25, 0.8551]], "relaxed_in": "r²SCAN", "starting_structure": "a calculated one from the Materials Project"}, "ground_state": {"method": "r²SCAN", "program": "dft", "energy_above_hull_meV_per_atom": 0, "magnetic_order": "none"}, "notes_on_the_results": {"notes": ["The plasma frequency is 2.80 eV along b, 2.23 along a and 1.91 along c, with a root mean square of 2.34.", "The resistivity times λ is 23.7 × 10⁻¹⁶ Ω m² along b, 35.0 along a and 48.7 along c, with a harmonic mean of 32.9."]}, "run_times": {"this_property": ["r²SCAN single point with band energies, 8 runs (16 atoms, 160 k-points): from 12 s (bands at 54 k-points) to 33 s (bands at 417 k-points) on 16 vCPUs (AMD EPYC), summing to 3.2 min.", "BoltzTraP2, band interpolation and Boltzmann transport, 4 runs (16 atoms, 8 bands): from 3 s (54 irreducible k-points) to 5 s (833 irreducible k-points) on 4 vCPUs (Intel Xeon), summing to 14 s.", "Together these used 53 vCPU-minutes."]}}